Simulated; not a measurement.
{"formula": "HfMnGe", "space_group": "Pnma", "property": "magnetic ground state among collinear orders", "method": {"name": "r²SCAN", "program": "dft", "known_error": "On metals of V to Ni other than oxides and halides in our tests, it told rightly whether a magnet has a net moment or is an antiferromagnet in 82 of 96, made strong magnets' net moments 14% too large on average, and gave moments to 13 of 22 that have no magnetic order. Its competing phases and elements may have used any of our builds. Put on one zero, their energies agreed within 0.13 meV per atom in nine of ten, but about one magnetic run in fifty ended in another state."}, "notes": ["The moments are spins alone, and a site's is that within a sphere whose radius is about 0.4 of its atom's shortest bond.", "The values with spin–orbit coupling rest on a further run, with no atom moved and the spins started along c. All the others leave it out.", "Plain r²SCAN's moments in the antiferromagnetic metals that we tested were about right where the measured ones are large, but 1 to 2 μB too high where those are about 2 μB or less. Plain r²SCAN also gives moments, small or large, to many metals that have no magnetic order.", "r²SCAN's large moments on Mn made several metals' volumes over 5% too large in our tests."], "caution": "Some of these results are doubtful; see the notes after them.", "values": {"magnetic_order": "antiferromagnetic", "kind_of_order_is_decided_in_this_method": true, "net_moment_μB_per_formula_unit": 0.0, "site_moments_μB": {"Hf": [0.12, -0.12], "Mn": [3.31, -3.31]}, "with_spin_orbit": {"sizes_of_spin_moments_μB": {"Mn": 3.31}}, "without_it_on_the_same_k_points": {"sizes_of_spin_moments_μB": {"Mn": 3.32}}, "list_of_orders": [{"order": "parallel spins", "energy_meV_per_magnetic_atom": 0}, {"order": "the ground state's order (spins opposed in all of the Mn–Mn pairs at 2.75 Å and none at 4.49 Å)", "energy_meV_per_magnetic_atom": 12.0}, {"order": "spins opposed in half of the Mn–Mn pairs at 2.75 Å and none at 4.49 Å", "energy_meV_per_magnetic_atom": 33}, {"order": "spins opposed in none of the Mn–Mn pairs at 2.75 Å and half at 4.49 Å", "energy_meV_per_magnetic_atom": 37}]}, "structure": {"cell": {"a": 6.55, "b": 3.872, "c": 7.801}, "sites": [["Hf", "4c", 0.0273, 0.25, 0.1749], ["Mn", "4c", 0.1452, 0.25, 0.5599], ["Ge", "4c", 0.2673, 0.25, 0.8698]], "relaxed_in": "r²SCAN", "starting_structure": "a calculated one from the Open Quantum Materials Database"}, "ground_state": {"method": "r²SCAN", "program": "dft", "energy_above_hull_meV_per_atom": 9}, "notes_on_the_results": {"notes": ["By their coarse meshes of k-points, the list's energies can be several meV off.", "The crystal lies 9 meV per atom above another structure of this formula, one from the Materials Project in space group P-62m.", "Spins are opposed in all of the Mn–Mn pairs at 2.87 Å and in none at 3.87 Å. The spins form alternating (010) layers, 1.9 Å apart.", "This is the lowest state found from 13 collinear starts. The list's distances and energies, per Mn, are from rougher runs with fewer k-points, on the structure relaxed from parallel spins. With the two compared states relaxed and with the full k-points, this state lies 34 meV per Mn below parallel spins. The list leaves out further states, from +38 up.", "This order ends lower than in the list, after a relaxation that strains the crystal by up to 2.3% and shifts atoms by up to 0.09 Å."]}}